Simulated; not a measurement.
{"material": "amorphous SiO₂/largely crystalline HfO₂ with an oxide layer of 75% Sn and 25% Al", "family": "dipole layers between amorphous silica and largely crystalline hafnia", "design": {"dopant": "Sn", "codopant": "Al", "share": 25}, "added_cations_1e14_per_cm2": {"Al": 1.81, "Sn": 5.44}, "method": "Learned potentials made this structure. NEP89 quenched the two films, and PET-MAD relaxed them, and then, with every mass set to 25 u, melted the middle of the stack at 5000 K, held it at 3200 K for 4.5 ps, cooled it to 1400 K in 9 ps and then to 100 K, and relaxed it. r²SCAN at 500 eV (PAW, Γ point, dipole correction) then relaxed it for up to 12 steps, towards 0.12 eV/Å. Atoms tagged 0 stayed where the potentials put them, and those tagged 2 moved as one body. The undoped stacks' and crystalline oxides' values were calculated beforehand in the DFT code, with the same PAW files. A threshold shift is the vacuum step of a blank, which is the same stack with a layer of HfO₂, less this stack's.", "check_against_measurements": "This method missed its check: for six elements, differences between mean shifts were 0.32 V off, where 0.25 was allowed and predicting no change gives 0.44. That supports a large change's direction, and not its size. The other quantities are unchecked. Measured with Al alone, in other stacks: +40 mV for each 10¹⁴/cm² (Suarez-Segovia et al., IEEE Electron Device Letters), and +0.12 V for 0.56 nm of its oxide (Zheng et al., IEEE Transactions on Electron Devices, 2022). No measured shift was compared for Sn.", "limits": "There is no silicon channel, gate metal or fixed charge, and the layer was put at the interface by hand. The potentials have no explicit long-range electrostatics. PET-MAD's energies favour large dipoles more than r²SCAN's do, so it probably exaggerates differences between layers. The slab's free faces can set its gap. The melt's height is fixed by an assumed volume for each oxide, which the added thickness mostly repeats.", "note": "This is one small glass. Its step scatters from glass to glass by 0.6 to 1.2 V, depending on the layer, so only the mean of many is a prediction. A state's shares are as the DFT code divides it among the atoms, and another division would give other shares.", "zero_of_the_shifts": "The blank only adds HfO₂ to HfO₂, which should shift nothing, yet its vacuum step lies 0.26 ± 0.05 V from that of the stack with no layer, for an unknown cause. So the zero of these shifts is unsure by about that much, and those from the blank were mostly more negative than the measured ones.", "threshold_shift_of_all_cells_V": {"mean": 0.015, "standard_error": 0.067, "cells": 117, "mean_from_the_stack_with_no_layer": 0.282}, "r2SCAN": {"vacuum_step_hafnia_less_silica_eV": -2.636, "slab_gap_eV": 2.478, "highest_filled_state_shares": {"Si": 0.0, "O": 0.96, "Hf": 0.03, "Sn": 0.01, "Al": 0.0}, "lowest_empty_state_shares": {"Si": 0.02, "O": 0.56, "Hf": 0.07, "Sn": 0.35, "Al": 0.0}, "threshold_shift_V": 1.156, "largest_force_left_eV_per_angstrom": 0.098, "dopants": {"Al": {"effective_coordination_number": 3.84, "oxygen_bond_angstrom": 1.774, "share_of_its_oxygens_on_Si": 0.38, "share_of_its_oxygens_on_Hf": 0.62}, "Sn": {"effective_coordination_number": 5.08, "oxygen_bond_angstrom": 2.024, "share_of_its_oxygens_on_Si": 0.35, "share_of_its_oxygens_on_Hf": 0.69}}, "Si_O_Si_bridges": 39, "oxygens_on_one_Si": 18, "O_O_bonds": 0}, "structure_from_the_learned_potentials": {"cell_angstrom": [10.5, 10.5, 29.0], "elements": "Si O Si O O O O O O Si O O Si O O O Si O O O Si O O O Si O O O O O Si O Si Si Si Si Si Si O O O O O Si Si O O O Si O O Si O Si Si O O Si O Si O O O O Si O O O O O Si O O Hf O O O O O O O O Hf Hf O Hf O O Hf O O O O O O O O O Hf Hf Hf Hf Hf Hf Hf O Hf O O O O O Hf Hf Hf Hf O O O Hf O O O Hf O O O Hf O O O O O Hf Hf O O O O Hf O Hf O O O O O O O Sn Sn O O O Sn O O Sn O Al Sn O O Sn O Al O", "tags": "00101001100001000111111100000101000011100011011011010110011001000110111021122122111211212121211222121211122111121121221122221122221212211212122111111111111111111111111", "positions_angstrom": [[4.132, 8.754, 5.926], [2.688, 8.373, 5.224], [8.094, 10.37, 12.998], [7.721, 10.191, 6.287], [9.272, 10.313, 14.182], [3.812, 10.216, 6.534], [1.936, 1.716, 6.044], [6.496, 2.998, 10.643], [7.207, 3.706, 13.041], [5.612, 3.394, 6.638], [0.353, 2.418, 8.134], [10.269, 0.332, 6.64], [8.254, 7.881, 8.462], [9.426, 2.632, 10.311], [8.756, 3.938, 7.897], [3.432, 5.638, 8.344], [9.342, 2.672, 8.728], [2.893, 1.448, 13.275], [0.433, 0.084, 18.618], [5.538, 5.432, 10.014], [4.069, 0.795, 12.397], [3.917, 3.29, 10.054], [7.529, 6.709, 12.611], [1.283, 6.385, 9.868], [0.407, 1.832, 6.596], [3.043, 1.366, 8.314], [9.001, 9.326, 8.444], [4.945, 4.82, 6.215], [0.233, 7.231, 5.546], [4.471, 1.613, 15.991], [9.237, 6.753, 5.984], [3.635, 7.424, 10.068], [8.638, 3.799, 6.27], [2.546, 6.866, 8.969], [3.883, 5.871, 6.789], [1.753, 7.31, 6.072], [0.888, 3.735, 15.75], [4.916, 6.722, 10.826], [3.627, 0.795, 10.818], [9.83, 2.774, 5.769], [2.514, 5.866, 5.894], [5.71, 3.415, 8.242], [0.064, 4.548, 11.325], [4.281, 0.275, 16.799], [7.04, 8.724, 6.068], [10.097, 4.375, 15.009], [5.34, 10.399, 18.031], [8.46, 1.379, 8.25], [5.414, 3.827, 9.765], [1.193, 9.814, 13.263], [4.424, 7.41, 6.814], [7.535, 7.76, 11.396], [5.634, 8.903, 5.264], [0.934, 5.902, 11.39], [0.238, 2.947, 11.23], [9.16, 6.843, 7.607], [8.917, 5.226, 5.556], [3.012, 1.957, 9.858], [8.228, 7.353, 9.98], [3.354, 1.25, 6.745], [6.888, 8.104, 7.59], [8.208, 9.167, 11.925], [7.098, 3.296, 5.973], [4.581, 2.198, 6.234], [8.854, 0.055, 7.4], [7.874, 1.267, 12.268], [5.38, 1.72, 12.632], [1.863, 7.658, 7.691], [5.978, 7.954, 10.946], [1.566, 2.396, 10.45], [6.74, 2.453, 12.155], [8.114, 7.74, 5.321], [9.053, 1.62, 23.721], [6.61, 4.598, 18.365], [5.709, 4.18, 16.776], [6.244, 1.618, 23.772], [9.054, 5.122, 23.719], [7.745, 8.704, 20.004], [1.314, 3.369, 21.96], [3.809, 8.619, 23.722], [3.364, 5.528, 16.076], [4.803, 4.27, 14.198], [1.008, 8.4, 18.378], [10.348, 10.367, 23.348], [5.865, 2.874, 19.25], [9.292, 5.628, 16.34], [3.804, 1.625, 23.717], [3.036, 3.246, 17.864], [7.681, 1.62, 22.249], [5.059, 5.343, 19.505], [3.845, 6.868, 21.763], [5.152, 8.594, 19.948], [9.06, 8.621, 23.722], [4.778, 7.086, 14.694], [0.815, 4.771, 17.051], [3.801, 5.122, 23.723], [6.243, 5.118, 23.773], [3.839, 3.376, 21.763], [3.328, 5.602, 13.773], [5.098, 6.869, 23.348], [6.459, 8.51, 18.231], [2.433, 5.12, 22.247], [9.307, 3.536, 19.654], [8.983, 6.832, 19.593], [3.884, 6.916, 19.58], [6.564, 3.37, 21.959], [10.351, 6.869, 23.344], [1.567, 8.622, 16.548], [7.614, 5.688, 15.377], [8.351, 9.71, 17.668], [0.688, 3.098, 19.145], [9.09, 3.368, 21.765], [3.2, 7.432, 16.285], [6.532, 5.381, 13.769], [7.681, 5.12, 22.248], [3.968, 10.216, 19.669], [9.093, 10.368, 21.764], [0.994, 5.12, 23.77], [10.22, 8.497, 19.951], [9.143, 10.237, 19.553], [0.994, 1.618, 23.776], [6.25, 8.621, 23.774], [6.567, 10.368, 21.956], [5.093, 3.37, 23.346], [8.614, 4.22, 17.812], [8.524, 1.634, 19.927], [6.569, 6.871, 21.962], [5.101, 10.368, 23.347], [1.317, 10.37, 21.96], [3.844, 10.366, 21.765], [2.567, 8.776, 19.934], [9.094, 6.871, 21.762], [7.337, 6.687, 18.276], [2.436, 8.62, 22.248], [2.43, 1.62, 22.249], [2.982, 1.597, 20.059], [2.628, 4.955, 20.086], [1.32, 6.871, 21.954], [2.164, 7.184, 14.417], [10.344, 3.368, 23.349], [10.42, 5.365, 19.738], [7.686, 8.62, 22.25], [1.001, 8.618, 23.771], [4.629, 7.585, 17.774], [7.899, 5.025, 20.185], [0.816, 2.176, 16.286], [4.066, 9.501, 15.812], [4.367, 9.749, 12.81], [0.147, 7.088, 12.179], [8.403, 9.244, 15.679], [5.286, 8.93, 14.322], [9.596, 7.685, 15.161], [9.959, 7.108, 17.789], [2.24, 3.774, 14.829], [4.037, 3.587, 15.973], [6.917, 9.993, 14.087], [2.971, 0.242, 17.818], [0.538, 8.111, 13.807], [2.249, 5.434, 12.18], [1.257, 1.0, 13.271], [4.041, 3.439, 19.678], [2.209, 6.699, 18.346], [0.17, 2.14, 12.62], [1.57, 1.693, 18.078], [4.774, 6.139, 12.351], [1.364, 4.955, 18.746], [6.606, 8.567, 16.125]]}, "structure_after_r2SCAN": {"cell_angstrom": [10.5, 10.5, 29.0], "elements": "Si O Si O O O O O O Si O O Si O O O Si O O O Si O O O Si O O O O O Si O Si Si Si Si Si Si O O O O O Si Si O O O Si O O Si O Si Si O O Si O Si O O O O Si O O O O O Si O O Hf O O O O O O O O Hf Hf O Hf O O Hf O O O O O O O O O Hf Hf Hf Hf Hf Hf Hf O Hf O O O O O Hf Hf Hf Hf O O O Hf O O O Hf O O O Hf O O O O O Hf Hf O O O O Hf O Hf O O O O O O O Sn Sn O O O Sn O O Sn O Al Sn O O Sn O Al O", "tags": "00101001100001000111111100000101000011100011011011010110011001000110111021122122111211212121211222121211122111121121221122221122221212211212122111111111111111111111111", "positions_angstrom": [[4.132, 8.754, 5.926], [2.688, 8.373, 5.224], [8.154, 10.545, 12.916], [7.721, 10.191, 6.287], [9.408, 10.364, 14.024], [3.812, 10.216, 6.534], [1.936, 1.716, 6.044], [6.477, 3.116, 10.638], [7.196, 3.891, 13.022], [5.612, 3.394, 6.638], [0.353, 2.418, 8.134], [10.269, 0.332, 6.64], [8.254, 7.881, 8.462], [9.436, 2.66, 10.309], [8.756, 3.938, 7.897], [3.432, 5.638, 8.344], [9.342, 2.672, 8.728], [2.907, 1.401, 13.255], [0.299, 0.512, 18.546], [5.515, 5.506, 10.003], [4.159, 0.912, 12.37], [3.879, 3.371, 10.02], [7.47, 6.968, 12.624], [1.238, 6.408, 9.811], [0.407, 1.832, 6.596], [3.043, 1.366, 8.314], [9.001, 9.326, 8.444], [4.945, 4.82, 6.215], [0.233, 7.231, 5.546], [4.339, 1.98, 15.892], [9.237, 6.753, 5.984], [3.605, 7.48, 10.048], [8.638, 3.799, 6.27], [2.546, 6.866, 8.969], [3.883, 5.871, 6.789], [1.753, 7.31, 6.072], [0.797, 4.081, 15.647], [4.92, 6.832, 10.772], [3.754, 0.888, 10.793], [9.83, 2.774, 5.769], [2.514, 5.866, 5.894], [5.71, 3.415, 8.242], [0.159, 4.532, 11.328], [4.151, 0.648, 16.696], [7.04, 8.724, 6.068], [9.996, 4.68, 14.89], [5.22, 10.791, 17.923], [8.46, 1.379, 8.25], [5.383, 3.903, 9.734], [1.164, 9.768, 12.734], [4.424, 7.41, 6.814], [7.502, 7.924, 11.335], [5.634, 8.903, 5.264], [0.87, 5.97, 11.326], [0.26, 2.94, 11.21], [9.16, 6.843, 7.607], [8.917, 5.226, 5.556], [3.044, 1.99, 9.831], [8.244, 7.39, 9.995], [3.354, 1.25, 6.745], [6.888, 8.104, 7.59], [8.152, 9.358, 11.827], [7.098, 3.296, 5.973], [4.581, 2.198, 6.234], [8.854, 0.055, 7.4], [7.896, 1.46, 12.251], [5.383, 1.928, 12.686], [1.863, 7.658, 7.691], [5.972, 8.071, 10.805], [1.585, 2.315, 10.475], [6.742, 2.62, 12.149], [8.114, 7.74, 5.321], [8.896, 2.052, 23.612], [6.48, 5.005, 18.273], [5.627, 4.459, 16.706], [6.086, 2.05, 23.662], [8.896, 5.555, 23.61], [7.579, 9.157, 19.891], [1.156, 3.801, 21.851], [3.652, 9.051, 23.613], [3.298, 5.879, 16.092], [4.722, 4.568, 14.162], [0.845, 8.811, 18.26], [10.191, 10.799, 23.239], [5.727, 3.298, 19.218], [9.201, 5.954, 16.196], [3.647, 2.057, 23.608], [2.925, 3.62, 17.791], [7.524, 2.052, 22.139], [4.894, 5.764, 19.373], [3.688, 7.3, 21.653], [4.996, 8.999, 19.866], [8.902, 9.053, 23.613], [4.557, 7.453, 14.624], [0.7, 5.159, 16.931], [3.644, 5.555, 23.614], [6.086, 5.55, 23.664], [3.681, 3.808, 21.653], [3.265, 5.92, 13.727], [4.941, 7.301, 23.239], [6.306, 8.905, 18.148], [2.275, 5.553, 22.137], [9.176, 3.948, 19.553], [8.832, 7.25, 19.478], [3.714, 7.332, 19.464], [6.407, 3.802, 21.85], [10.193, 7.302, 23.235], [1.447, 9.061, 16.451], [7.482, 5.969, 15.325], [8.253, 10.087, 17.539], [0.556, 3.53, 19.051], [8.933, 3.8, 21.656], [3.037, 7.79, 16.167], [6.479, 5.563, 13.683], [7.523, 5.552, 22.139], [3.826, 10.613, 19.566], [8.936, 10.8, 21.655], [0.837, 5.552, 23.66], [10.053, 8.919, 19.839], [8.999, 10.667, 19.434], [0.836, 2.05, 23.666], [6.093, 9.053, 23.665], [6.41, 10.801, 21.847], [4.936, 3.802, 23.237], [8.474, 4.609, 17.735], [8.38, 2.057, 19.832], [6.412, 7.303, 21.852], [4.944, 10.8, 23.237], [1.16, 10.802, 21.851], [3.686, 10.798, 21.656], [2.409, 9.198, 19.831], [8.936, 7.303, 21.653], [7.149, 7.089, 18.23], [2.279, 9.053, 22.139], [2.272, 2.052, 22.14], [2.81, 2.009, 19.951], [2.477, 5.373, 19.977], [1.162, 7.303, 21.845], [1.898, 7.346, 14.416], [10.187, 3.8, 23.239], [10.272, 5.797, 19.631], [7.528, 9.052, 22.14], [0.843, 9.05, 23.662], [4.451, 8.022, 17.686], [7.76, 5.439, 20.09], [0.715, 2.556, 16.245], [3.996, 9.869, 15.708], [4.596, 9.892, 12.732], [-0.064, 7.074, 12.076], [8.412, 9.486, 15.613], [5.353, 9.204, 14.372], [9.497, 7.879, 15.035], [9.789, 7.516, 17.668], [2.165, 4.139, 14.757], [3.928, 3.936, 15.925], [7.033, 10.256, 14.105], [2.845, 0.63, 17.72], [0.364, 8.249, 13.57], [2.235, 5.733, 12.124], [1.304, 0.933, 12.979], [3.901, 3.864, 19.581], [2.026, 7.11, 18.254], [0.172, 2.143, 12.605], [1.459, 2.099, 18.025], [4.794, 6.331, 12.328], [1.206, 5.373, 18.639], [6.574, 8.808, 16.053]]}, "run_times": ["melt and quench of 2 cells with the learned potential PET-MAD, 64 runs (167 atoms): 3,048 to 6,376 s each on 4 vCPUs (AMD EPYC, Intel Xeon).", "r²SCAN relaxation, 128 runs (167 atoms): 121 to 1,069 s each on 16 vCPUs (AMD EPYC, Intel Xeon).", "HSE06 single point, 2 runs (167 atoms): 649 to 962 s each on 16 vCPUs (Intel Xeon)."]}